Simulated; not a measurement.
{"material": "amorphous Y₀.₈Ti₀.₂O₁.₆ on GaN", "family": "amorphous insulators on GaN and silicon carbide", "design": {"channel": "GaN", "host": "Y", "guest": "Ti", "share": 0.2, "nitrogen": 0}, "what": "one periodic stack of amorphous Y₀.₈Ti₀.₂O₁.₆ and GaN(0001), with two interfaces", "formula": "Ga120Ti8Y32H18N120O73", "method": "Quenched from the melt with the learned potential PET-MAD, and partly relaxed in r²SCAN with the channel's inner planes held. The barriers use this stack's line-up, HSE06 edges for the channel, and dielectric-dependent PBE0 edges for the vibrating glass. The channel is two mirrored halves, whose backs are capped with hydrogen and face each other across a gap.", "check_against_measurements": {"summary": "Barriers for holes were compared with 18 photoemission values from three groups, mostly of simple oxides on GaN. A change of insulator within one group's values was 0.63 eV off, against 1.03 eV for predicting no change, but among the metal oxides alone it was hardly better than predicting no change. Barriers for electrons failed the same check (1.6 eV off, no better than no change), and oxynitrides, the interface's own dipole and the other properties are unchecked.", "properties": {"barrier for holes": {"bar": "missed, with an error in a change of 0.63 eV, where 0.5 was allowed and predicting no change gives 1.03", "least_change_taken_as_resolved": "0.65 eV"}}, "failed": {"barrier for electrons": "an error in a change of 1.63 eV, against a bar of 0.50 and 1.60 for predicting no change"}}, "known_limit": "Against 12 measured cases on GaN and SiC, ten of this method's conduction edges were within about 0.8 eV, as often high as low. MgO's was about 3 eV too low, and that of an oxide of Al and Ti 1.5 eV too high. So a change in the barrier for electrons between insulators was no better than predicting none.", "caveats": ["By our own rule, a cell is partly crystallised if its cations' strongest Bragg peak is over half a perfect crystal's. Glassy ones have 0.15 to 0.4 of it, and some lie between.", "The hybrid's gaps of these glasses can miss those of real films by about 2 eV either way. Silica's is 9.9 eV against a measured 8.9 (Afanas'ev and Stesmans, 2000), and MgO's barriers on GaN are 2.3 eV for holes and 0.1 for electrons, against a measured 1.2 and 2.8 (Supardan and colleagues, 2019)."], "quench_ps": 13.8, "partly_crystallised": false, "strongest_bragg_peak_of_the_cations": 0.276, "barriers_ev": {"electrons": 1.207, "holes": 1.141}, "r2scan_gap_at_one_k_point_ev": 2.43, "largest_force_left_ev_angstrom": 0.091, "structure_from_learned_potential": {"lattice_angstrom": [[9.567, 5.524, 0.0], [-9.567, 5.524, 0.0], [0.0, 0.0, 45.255]], "sites_fractional": [["Ga", 0.0012, 0.4929, 0.6211], ["Ga", 0.1648, 0.8319, 0.6184], ["Ga", 0.0015, 0.0111, 0.6208], ["Ga", 0.1675, 0.3352, 0.6219], ["Ga", 0.3367, 0.6709, 0.6222], ["Ga", 0.3328, 0.1678, 0.6194], ["Ga", 0.5031, 0.5008, 0.6189], ["Ga", 0.6774, 0.831, 0.6185], ["Ga", 0.4991, 0.003, 0.6197], ["Ga", 0.6692, 0.3365, 0.6194], ["Ga", 0.8375, 0.6676, 0.6204], ["Ga", 0.8268, 0.1619, 0.6197], ["N", 0.1678, 0.6637, 0.6064], ["N", 0.3328, 0.0002, 0.6055], ["N", 0.1704, 0.1718, 0.606], ["N", 0.3354, 0.5033, 0.6072], ["N", 0.5063, 0.8369, 0.6078], ["N", 0.501, 0.3341, 0.6056], ["N", 0.6699, 0.6629, 0.6047], ["N", 0.8344, 0.0005, 0.6045], ["N", 0.6638, 0.1681, 0.6054], ["N", 0.837, 0.5014, 0.6063], ["N", 0.999, 0.8388, 0.6064], ["N", 0.9989, 0.3265, 0.6057], ["Ga", 0.1667, 0.6655, 0.5631], ["Ga", 0.3334, 0.0002, 0.5624], ["Ga", 0.1668, 0.1676, 0.5629], ["Ga", 0.3329, 0.5002, 0.5634], ["Ga", 0.5007, 0.8336, 0.5633], ["Ga", 0.5002, 0.3334, 0.5625], ["Ga", 0.6674, 0.666, 0.5621], ["Ga", 0.834, 0.0004, 0.5621], ["Ga", 0.6666, 0.1669, 0.5624], ["Ga", 0.8343, 0.5005, 0.5629], ["Ga", 0.9993, 0.8344, 0.563], ["Ga", 0.0001, 0.3322, 0.5629], ["N", 0.0, 0.5, 0.5485], ["N", 0.1667, 0.8333, 0.5485], ["N", 0.0, 0.0, 0.5485], ["N", 0.1667, 0.3333, 0.5485], ["N", 0.3333, 0.6667, 0.5485], ["N", 0.3333, 0.1667, 0.5485], ["N", 0.5, 0.5, 0.5485], ["N", 0.6667, 0.8333, 0.5485], ["N", 0.5, 0.0, 0.5485], ["N", 0.6667, 0.3333, 0.5485], ["N", 0.8333, 0.6667, 0.5485], ["N", 0.8333, 0.1667, 0.5485], ["Ga", 0.0, 0.5, 0.5052], ["Ga", 0.1667, 0.8333, 0.5052], ["Ga", 0.0, 0.0, 0.5052], ["Ga", 0.1667, 0.3333, 0.5052], ["Ga", 0.3333, 0.6667, 0.5052], ["Ga", 0.3333, 0.1667, 0.5052], ["Ga", 0.5, 0.5, 0.5052], ["Ga", 0.6667, 0.8333, 0.5052], ["Ga", 0.5, 0.0, 0.5052], ["Ga", 0.6667, 0.3333, 0.5052], ["Ga", 0.8333, 0.6667, 0.5052], ["Ga", 0.8333, 0.1667, 0.5052], ["N", 0.1667, 0.6667, 0.4911], ["N", 0.3333, 1.0, 0.4911], ["N", 0.1667, 0.1667, 0.4911], ["N", 0.3333, 0.5, 0.4911], ["N", 0.5, 0.8333, 0.4911], ["N", 0.5, 0.3333, 0.4911], ["N", 0.6667, 0.6667, 0.4911], ["N", 0.8333, 1.0, 0.4911], ["N", 0.6667, 0.1667, 0.4911], ["N", 0.8333, 0.5, 0.4911], ["N", 0.0, 0.8333, 0.4911], ["N", 1.0, 0.3333, 0.4911], ["Ga", 0.1667, 0.6667, 0.4478], ["Ga", 0.3333, 1.0, 0.4478], ["Ga", 0.1667, 0.1667, 0.4478], ["Ga", 0.3333, 0.5, 0.4478], ["Ga", 0.5, 0.8333, 0.4478], ["Ga", 0.5, 0.3333, 0.4478], ["Ga", 0.6667, 0.6667, 0.4478], ["Ga", 0.8333, 1.0, 0.4478], ["Ga", 0.6667, 0.1667, 0.4478], ["Ga", 0.8333, 0.5, 0.4478], ["Ga", 0.0, 0.8333, 0.4478], ["Ga", 1.0, 0.3333, 0.4478], ["N", 0.0, 0.5, 0.4337], ["N", 0.1667, 0.8333, 0.4337], ["N", 0.0, 0.0, 0.4337], ["N", 0.1667, 0.3333, 0.4337], ["N", 0.3333, 0.6667, 0.4337], ["N", 0.3333, 0.1667, 0.4337], ["N", 0.5, 0.5, 0.4337], ["N", 0.6667, 0.8333, 0.4337], ["N", 0.5, 0.0, 0.4337], ["N", 0.6667, 0.3333, 0.4337], ["N", 0.8333, 0.6667, 0.4337], ["N", 0.8333, 0.1667, 0.4337], ["Ga", 0.0, 0.5, 0.3904], ["Ga", 0.1667, 0.8333, 0.3904], ["Ga", 0.0, 0.0, 0.3904], ["Ga", 0.1667, 0.3333, 0.3904], ["Ga", 0.3333, 0.6667, 0.3904], ["Ga", 0.3333, 0.1667, 0.3904], ["Ga", 0.5, 0.5, 0.3904], ["Ga", 0.6667, 0.8333, 0.3904], ["Ga", 0.5, 0.0, 0.3904], ["Ga", 0.6667, 0.3333, 0.3904], ["Ga", 0.8333, 0.6667, 0.3904], ["Ga", 0.8333, 0.1667, 0.3904], ["N", 0.1667, 0.6667, 0.3763], ["N", 0.3333, 1.0, 0.3763], ["N", 0.1667, 0.1667, 0.3763], ["N", 0.3333, 0.5, 0.3763], ["N", 0.5, 0.8333, 0.3763], ["N", 0.5, 0.3333, 0.3763], ["N", 0.6667, 0.6667, 0.3763], ["N", 0.8333, 1.0, 0.3763], ["N", 0.6667, 0.1667, 0.3763], ["N", 0.8333, 0.5, 0.3763], ["N", 0.0, 0.8333, 0.3763], ["N", 1.0, 0.3333, 0.3763], ["H", 0.3333, 1.0, 0.3537], ["H", 0.1667, 0.1667, 0.3537], ["H", 0.3333, 0.5, 0.3537], ["H", 0.5, 0.8333, 0.3537], ["H", 0.6667, 0.6667, 0.3537], ["H", 0.6667, 0.1667, 0.3537], ["H", 0.8333, 0.5, 0.3537], ["H", 0.0, 0.8333, 0.3537], ["H", 1.0, 0.3333, 0.3537], ["Ga", 0.0015, 0.5036, 0.002], ["Ga", 0.1636, 0.8355, 0.9978], ["Ga", 0.9993, 0.0005, 0.0009], ["Ga", 0.1717, 0.3419, 0.001], ["Ga", 0.3364, 0.6736, 0.9991], ["Ga", 0.3335, 0.1751, 0.9993], ["Ga", 0.5002, 0.5064, 0.9996], ["Ga", 0.6671, 0.8382, 0.9993], ["Ga", 0.4995, 0.0047, 0.9986], ["Ga", 0.6684, 0.3384, 0.002], ["Ga", 0.8346, 0.6702, 0.0017], ["Ga", 0.8318, 0.1687, 0.9997], ["N", 0.1688, 0.6709, 0.0139], ["N", 0.3323, 0.0056, 0.0127], ["N", 0.1665, 0.171, 0.0141], ["N", 0.3359, 0.5077, 0.0148], ["N", 0.5014, 0.8399, 0.0137], ["N", 0.5019, 0.3405, 0.0142], ["N", 0.6677, 0.6713, 0.0137], ["N", 0.8322, 0.0021, 0.0144], ["N", 0.6657, 0.1697, 0.0141], ["N", 0.8349, 0.5038, 0.0153], ["N", 0.0002, 0.8352, 0.0148], ["N", 0.0002, 0.3353, 0.0142], ["Ga", 0.1678, 0.6679, 0.057], ["Ga", 0.3332, 0.0006, 0.0563], ["Ga", 0.1669, 0.1671, 0.0573], ["Ga", 0.3339, 0.5014, 0.0575], ["Ga", 0.5002, 0.8343, 0.0569], ["Ga", 0.4999, 0.3343, 0.0574], ["Ga", 0.6665, 0.6673, 0.0571], ["Ga", 0.8329, 0.9999, 0.0572], ["Ga", 0.6663, 0.1662, 0.0572], ["Ga", 0.8337, 0.5006, 0.0581], ["Ga", 0.0008, 0.8337, 0.0575], ["Ga", 0.9999, 0.3331, 0.0574], ["N", 0.0, 0.5, 0.0715], ["N", 0.1667, 0.8333, 0.0715], ["N", 0.0, 0.0, 0.0715], ["N", 0.1667, 0.3333, 0.0715], ["N", 0.3333, 0.6667, 0.0715], ["N", 0.3333, 0.1667, 0.0715], ["N", 0.5, 0.5, 0.0715], ["N", 0.6667, 0.8333, 0.0715], ["N", 0.5, 0.0, 0.0715], ["N", 0.6667, 0.3333, 0.0715], ["N", 0.8333, 0.6667, 0.0715], ["N", 0.8333, 0.1667, 0.0715], ["Ga", 0.0, 0.5, 0.1148], ["Ga", 0.1667, 0.8333, 0.1148], ["Ga", 0.0, 0.0, 0.1148], ["Ga", 0.1667, 0.3333, 0.1148], ["Ga", 0.3333, 0.6667, 0.1148], ["Ga", 0.3333, 0.1667, 0.1148], ["Ga", 0.5, 0.5, 0.1148], ["Ga", 0.6667, 0.8333, 0.1148], ["Ga", 0.5, 0.0, 0.1148], ["Ga", 0.6667, 0.3333, 0.1148], ["Ga", 0.8333, 0.6667, 0.1148], ["Ga", 0.8333, 0.1667, 0.1148], ["N", 0.1667, 0.6667, 0.1289], ["N", 0.3333, 1.0, 0.1289], ["N", 0.1667, 0.1667, 0.1289], ["N", 0.3333, 0.5, 0.1289], ["N", 0.5, 0.8333, 0.1289], ["N", 0.5, 0.3333, 0.1289], ["N", 0.6667, 0.6667, 0.1289], ["N", 0.8333, 1.0, 0.1289], ["N", 0.6667, 0.1667, 0.1289], ["N", 0.8333, 0.5, 0.1289], ["N", 0.0, 0.8333, 0.1289], ["N", 1.0, 0.3333, 0.1289], ["Ga", 0.1667, 0.6667, 0.1722], ["Ga", 0.3333, 1.0, 0.1722], ["Ga", 0.1667, 0.1667, 0.1722], ["Ga", 0.3333, 0.5, 0.1722], ["Ga", 0.5, 0.8333, 0.1722], ["Ga", 0.5, 0.3333, 0.1722], ["Ga", 0.6667, 0.6667, 0.1722], ["Ga", 0.8333, 1.0, 0.1722], ["Ga", 0.6667, 0.1667, 0.1722], ["Ga", 0.8333, 0.5, 0.1722], ["Ga", 0.0, 0.8333, 0.1722], ["Ga", 1.0, 0.3333, 0.1722], ["N", 0.0, 0.5, 0.1863], ["N", 0.1667, 0.8333, 0.1863], ["N", 0.0, 0.0, 0.1863], ["N", 0.1667, 0.3333, 0.1863], ["N", 0.3333, 0.6667, 0.1863], ["N", 0.3333, 0.1667, 0.1863], ["N", 0.5, 0.5, 0.1863], ["N", 0.6667, 0.8333, 0.1863], ["N", 0.5, 0.0, 0.1863], ["N", 0.6667, 0.3333, 0.1863], ["N", 0.8333, 0.6667, 0.1863], ["N", 0.8333, 0.1667, 0.1863], ["Ga", 0.0, 0.5, 0.2296], ["Ga", 0.1667, 0.8333, 0.2296], ["Ga", 0.0, 0.0, 0.2296], ["Ga", 0.1667, 0.3333, 0.2296], ["Ga", 0.3333, 0.6667, 0.2296], ["Ga", 0.3333, 0.1667, 0.2296], ["Ga", 0.5, 0.5, 0.2296], ["Ga", 0.6667, 0.8333, 0.2296], ["Ga", 0.5, 0.0, 0.2296], ["Ga", 0.6667, 0.3333, 0.2296], ["Ga", 0.8333, 0.6667, 0.2296], ["Ga", 0.8333, 0.1667, 0.2296], ["N", 0.1667, 0.6667, 0.2437], ["N", 0.3333, 1.0, 0.2437], ["N", 0.1667, 0.1667, 0.2437], ["N", 0.3333, 0.5, 0.2437], ["N", 0.5, 0.8333, 0.2437], ["N", 0.5, 0.3333, 0.2437], ["N", 0.6667, 0.6667, 0.2437], ["N", 0.8333, 1.0, 0.2437], ["N", 0.6667, 0.1667, 0.2437], ["N", 0.8333, 0.5, 0.2437], ["N", 0.0, 0.8333, 0.2437], ["N", 1.0, 0.3333, 0.2437], ["H", 0.3333, 1.0, 0.2662], ["H", 0.1667, 0.1667, 0.2662], ["H", 0.3333, 0.5, 0.2662], ["H", 0.5, 0.8333, 0.2662], ["H", 0.6667, 0.6667, 0.2662], ["H", 0.6667, 0.1667, 0.2662], ["H", 0.8333, 0.5, 0.2662], ["H", 0.0, 0.8333, 0.2662], ["H", 1.0, 0.3333, 0.2662], ["Y", 0.0164, 0.175, 0.9377], ["Y", 0.206, 0.3667, 0.7549], ["O", 0.5211, 0.515, 0.6608], ["O", 0.1749, 0.3463, 0.6629], ["Y", 0.1562, 0.3171, 0.8712], ["O", 0.7091, 0.5479, 0.7106], ["O", 0.1769, 0.6989, 0.7725], ["O", 0.0436, 0.4061, 0.7733], ["Y", 0.675, 0.0115, 0.9274], ["Y", 0.2604, 0.1298, 0.7338], ["Y", 0.6297, 0.5388, 0.8758], ["O", 0.7346, 0.3045, 0.7234], ["Y", 0.8555, 0.4763, 0.6907], ["Ti", 0.8455, 0.334, 0.757], ["Y", 0.8658, 0.9934, 0.7506], ["O", 0.5419, 0.6284, 0.844], ["O", 0.3791, 0.3778, 0.7274], ["O", 0.6853, 0.2173, 0.8379], ["Y", 0.3468, 0.5044, 0.688], ["O", 0.4788, 0.9295, 0.8415], ["O", 0.9782, 0.4458, 0.6597], ["O", 0.6549, 0.8284, 0.958], ["O", 0.2613, 0.2417, 0.7846], ["O", 0.4969, 0.3694, 0.9096], ["Y", 0.5927, 0.0813, 0.7423], ["O", 0.6887, 0.3567, 0.9605], ["O", 0.9849, 0.9236, 0.7955], ["O", 0.8473, 0.5166, 0.9029], ["O", 0.1522, 0.8268, 0.6582], ["O", 0.2055, 0.2313, 0.9098], ["O", 0.2584, 0.495, 0.8431], ["O", 0.2965, 0.0415, 0.8277], ["Y", 0.4752, 0.7349, 0.7535], ["O", 0.8392, 0.662, 0.6624], ["O", 0.9761, 0.8401, 0.8859], ["O", 0.4702, 0.1773, 0.718], ["O", 0.7856, 0.1165, 0.6587], ["O", 0.7522, 0.9115, 0.8358], ["O", 0.6599, 0.1749, 0.9012], ["Y", 0.388, 0.7185, 0.8643], ["O", 0.5619, 0.6935, 0.7079], ["Y", 0.4147, 0.4441, 0.8156], ["Ti", 0.0967, 0.5598, 0.7421], ["Y", 0.125, 0.5323, 0.813], ["O", 0.9841, 0.3857, 0.7213], ["O", 0.0257, 0.3456, 0.9053], ["O", 0.4614, 0.8832, 0.7188], ["Y", 0.725, 0.4165, 0.8161], ["O", 0.4927, 0.8139, 0.9085], ["O", 0.4851, 0.5251, 0.959], ["Y", 0.3123, 0.8578, 0.9287], ["Y", 0.9318, 0.9962, 0.862], ["O", 0.8045, 0.6248, 0.8421], ["O", 0.2608, 0.5775, 0.7262], ["Y", 0.5947, 0.4067, 0.7451], ["O", 0.3527, 0.1769, 0.6607], ["O", 0.5067, 0.9337, 0.7793], ["O", 0.6578, 0.6874, 0.911], ["Y", 0.0069, 0.8732, 0.6828], ["Y", 0.847, 0.3061, 0.8747], ["Ti", 0.5143, 0.6788, 0.9333], ["Y", 0.6807, 0.0384, 0.8147], ["O", 0.1417, 0.1484, 0.8403], ["O", 0.5295, 0.3539, 0.8443], ["O", 0.2284, 0.9876, 0.772], ["O", 0.5028, 0.0165, 0.9574], ["O", 0.0745, 0.1644, 0.7295], ["O", 0.3564, 0.6902, 0.6634], ["Y", 0.8776, 0.8287, 0.9282], ["O", 0.0526, 0.6584, 0.7157], ["O", 0.9082, 0.8456, 0.7269], ["O", 0.9931, 0.9923, 0.9608], ["O", 0.7088, 0.8091, 0.6588], ["O", 0.3706, 0.0376, 0.9014], ["O", 0.1828, 0.93, 0.7139], ["Y", 0.9695, 0.2125, 0.6865], ["O", 0.8356, 0.6522, 0.9599], ["O", 0.6101, 0.514, 0.7887], ["O", 0.483, 0.0109, 0.6628], ["O", 0.3545, 0.5221, 0.91], ["Ti", 0.6665, 0.6452, 0.6832], ["O", 0.9868, 0.4995, 0.9602], ["Y", 0.4739, 0.1241, 0.8596], ["O", 0.3469, 0.6872, 0.958], ["Ti", 0.497, 0.1786, 0.6772], ["O", 0.358, 0.2272, 0.9595], ["O", 0.6816, 0.8255, 0.773], ["O", 0.1869, 0.3617, 0.96], ["Ti", 0.3546, 0.3605, 0.9323], ["O", 0.9399, 0.1992, 0.8542], ["Y", 0.2677, 0.7971, 0.6921], ["Y", 0.0164, 0.6791, 0.8674], ["O", 0.0083, 0.0443, 0.6612], ["O", 0.7594, 0.0424, 0.7164], ["Y", 0.0396, 0.799, 0.7542], ["O", 0.6545, 0.279, 0.7755], ["O", 0.6545, 0.3245, 0.6612], ["O", 0.8601, 0.0086, 0.9075], ["O", 0.94, 0.4766, 0.8403], ["Ti", 0.839, 0.5041, 0.9433], ["Y", 0.7316, 0.7364, 0.811], ["Y", 0.1653, 0.5253, 0.9316], ["O", 0.3451, 0.5508, 0.7836], ["Ti", 0.1717, 0.0729, 0.8066], ["O", 0.1528, 0.8234, 0.9582], ["Y", 0.5129, 0.1992, 0.9317], ["Y", 0.6183, 0.9172, 0.6821], ["O", 0.8956, 0.5215, 0.7648], ["Y", 0.319, 0.8859, 0.8032], ["O", 0.8296, 0.1563, 0.9596], ["O", 0.202, 0.7261, 0.8368], ["O", 0.1936, 0.6802, 0.8969], ["O", 0.8004, 0.152, 0.7717]]}, "structure_after_r2scan": {"lattice_angstrom": [[9.567, 5.524, 0.0], [-9.567, 5.524, 0.0], [0.0, 0.0, 45.255]], "sites_fractional": [["Ga", 0.0022, 0.4943, 0.6209], ["Ga", 0.1649, 0.8299, 0.6185], ["Ga", 0.0007, 0.0071, 0.6208], ["Ga", 0.1651, 0.3319, 0.6218], ["Ga", 0.336, 0.6683, 0.6219], ["Ga", 0.332, 0.1652, 0.6192], ["Ga", 0.5021, 0.4981, 0.6186], ["Ga", 0.6769, 0.8282, 0.6185], ["Ga", 0.4984, 0.0004, 0.6194], ["Ga", 0.6677, 0.3327, 0.6192], ["Ga", 0.8356, 0.6638, 0.6203], ["Ga", 0.826, 0.1592, 0.62], ["N", 0.1688, 0.6634, 0.606], ["N", 0.3324, 0.9984, 0.6053], ["N", 0.1691, 0.1691, 0.606], ["N", 0.334, 0.5002, 0.6072], ["N", 0.5064, 0.8347, 0.6076], ["N", 0.5002, 0.3316, 0.6055], ["N", 0.669, 0.6603, 0.6046], ["N", 0.8341, 0.9982, 0.6046], ["N", 0.6635, 0.1654, 0.6053], ["N", 0.8354, 0.4982, 0.6061], ["N", 0.9982, 0.8356, 0.6065], ["N", 0.9973, 0.3254, 0.606], ["Ga", 0.1669, 0.6656, 0.563], ["Ga", 0.3333, 1.0, 0.5624], ["Ga", 0.1667, 0.1673, 0.5629], ["Ga", 0.3326, 0.4998, 0.5634], ["Ga", 0.5007, 0.8334, 0.5633], ["Ga", 0.5002, 0.3331, 0.5624], ["Ga", 0.6674, 0.6658, 0.562], ["Ga", 0.834, 0.0003, 0.5623], ["Ga", 0.6666, 0.1666, 0.5624], ["Ga", 0.834, 0.5001, 0.5629], ["Ga", 0.9992, 0.834, 0.5631], ["Ga", 0.9998, 0.3321, 0.5632], ["N", 0.0, 0.5, 0.5485], ["N", 0.1667, 0.8333, 0.5485], ["N", 0.0, 0.0, 0.5485], ["N", 0.1667, 0.3333, 0.5485], ["N", 0.3333, 0.6667, 0.5485], ["N", 0.3333, 0.1667, 0.5485], ["N", 0.5, 0.5, 0.5485], ["N", 0.6667, 0.8333, 0.5485], ["N", 0.5, 0.0, 0.5485], ["N", 0.6667, 0.3333, 0.5485], ["N", 0.8333, 0.6667, 0.5485], ["N", 0.8333, 0.1667, 0.5485], ["Ga", 0.0, 0.5, 0.5052], ["Ga", 0.1667, 0.8333, 0.5052], ["Ga", 0.0, 0.0, 0.5052], ["Ga", 0.1667, 0.3333, 0.5052], ["Ga", 0.3333, 0.6667, 0.5052], ["Ga", 0.3333, 0.1667, 0.5052], ["Ga", 0.5, 0.5, 0.5052], ["Ga", 0.6667, 0.8333, 0.5052], ["Ga", 0.5, 0.0, 0.5052], ["Ga", 0.6667, 0.3333, 0.5052], ["Ga", 0.8333, 0.6667, 0.5052], ["Ga", 0.8333, 0.1667, 0.5052], ["N", 0.1667, 0.6667, 0.4911], ["N", 0.3333, 1.0, 0.4911], ["N", 0.1667, 0.1667, 0.4911], ["N", 0.3333, 0.5, 0.4911], ["N", 0.5, 0.8333, 0.4911], ["N", 0.5, 0.3333, 0.4911], ["N", 0.6667, 0.6667, 0.4911], ["N", 0.8333, 1.0, 0.4911], ["N", 0.6667, 0.1667, 0.4911], ["N", 0.8333, 0.5, 0.4911], ["N", 0.0, 0.8333, 0.4911], ["N", 1.0, 0.3333, 0.4911], ["Ga", 0.1667, 0.6667, 0.4478], ["Ga", 0.3333, 1.0, 0.4478], ["Ga", 0.1667, 0.1667, 0.4478], ["Ga", 0.3333, 0.5, 0.4478], ["Ga", 0.5, 0.8333, 0.4478], ["Ga", 0.5, 0.3333, 0.4478], ["Ga", 0.6667, 0.6667, 0.4478], ["Ga", 0.8333, 1.0, 0.4478], ["Ga", 0.6667, 0.1667, 0.4478], ["Ga", 0.8333, 0.5, 0.4478], ["Ga", 0.0, 0.8333, 0.4478], ["Ga", 1.0, 0.3333, 0.4478], ["N", 0.0, 0.5, 0.4337], ["N", 0.1667, 0.8333, 0.4337], ["N", 0.0, 0.0, 0.4337], ["N", 0.1667, 0.3333, 0.4337], ["N", 0.3333, 0.6667, 0.4337], ["N", 0.3333, 0.1667, 0.4337], ["N", 0.5, 0.5, 0.4337], ["N", 0.6667, 0.8333, 0.4337], ["N", 0.5, 0.0, 0.4337], ["N", 0.6667, 0.3333, 0.4337], ["N", 0.8333, 0.6667, 0.4337], ["N", 0.8333, 0.1667, 0.4337], ["Ga", 0.0, 0.5, 0.3904], ["Ga", 0.1667, 0.8333, 0.3904], ["Ga", 0.0, 0.0, 0.3904], ["Ga", 0.1667, 0.3333, 0.3904], ["Ga", 0.3333, 0.6667, 0.3904], ["Ga", 0.3333, 0.1667, 0.3904], ["Ga", 0.5, 0.5, 0.3904], ["Ga", 0.6667, 0.8333, 0.3904], ["Ga", 0.5, 0.0, 0.3904], ["Ga", 0.6667, 0.3333, 0.3904], ["Ga", 0.8333, 0.6667, 0.3904], ["Ga", 0.8333, 0.1667, 0.3904], ["N", 0.1667, 0.6667, 0.3763], ["N", 0.3333, 1.0, 0.3763], ["N", 0.1667, 0.1667, 0.3763], ["N", 0.3333, 0.5, 0.3763], ["N", 0.5, 0.8333, 0.3763], ["N", 0.5, 0.3333, 0.3763], ["N", 0.6667, 0.6667, 0.3763], ["N", 0.8333, 1.0, 0.3763], ["N", 0.6667, 0.1667, 0.3763], ["N", 0.8333, 0.5, 0.3763], ["N", 0.0, 0.8333, 0.3763], ["N", 1.0, 0.3333, 0.3763], ["H", 0.3333, 1.0, 0.3537], ["H", 0.1667, 0.1667, 0.3537], ["H", 0.3333, 0.5, 0.3537], ["H", 0.5, 0.8333, 0.3537], ["H", 0.6667, 0.6667, 0.3537], ["H", 0.6667, 0.1667, 0.3537], ["H", 0.8333, 0.5, 0.3537], ["H", 0.0, 0.8333, 0.3537], ["H", 1.0, 0.3333, 0.3537], ["Ga", 0.0008, 0.5013, 0.0019], ["Ga", 0.1624, 0.8332, 0.9979], ["Ga", 0.9977, 0.9974, 0.0009], ["Ga", 0.1702, 0.339, 0.0007], ["Ga", 0.3346, 0.6703, 0.9989], ["Ga", 0.3319, 0.1724, 0.9993], ["Ga", 0.4986, 0.5035, 0.9995], ["Ga", 0.6657, 0.8348, 0.9992], ["Ga", 0.4976, 0.0014, 0.9989], ["Ga", 0.667, 0.3349, 0.0021], ["Ga", 0.8333, 0.6669, 0.0017], ["Ga", 0.8306, 0.1655, 0.9997], ["N", 0.1677, 0.6685, 0.0139], ["N", 0.3312, 0.0035, 0.0128], ["N", 0.1651, 0.1685, 0.014], ["N", 0.3346, 0.5049, 0.0147], ["N", 0.5, 0.8366, 0.0136], ["N", 0.5009, 0.3379, 0.0141], ["N", 0.6664, 0.6683, 0.0137], ["N", 0.8308, 0.9992, 0.0145], ["N", 0.6646, 0.1667, 0.0141], ["N", 0.834, 0.5009, 0.0152], ["N", 0.9987, 0.8322, 0.0148], ["N", 0.9991, 0.3331, 0.014], ["Ga", 0.1676, 0.6676, 0.057], ["Ga", 0.333, 0.0004, 0.0564], ["Ga", 0.1666, 0.1669, 0.0572], ["Ga", 0.3336, 0.5011, 0.0574], ["Ga", 0.5, 0.8338, 0.0568], ["Ga", 0.4997, 0.3341, 0.0573], ["Ga", 0.6664, 0.6671, 0.0571], ["Ga", 0.8327, 0.9995, 0.0572], ["Ga", 0.6662, 0.1659, 0.0572], ["Ga", 0.8336, 0.5003, 0.0581], ["Ga", 0.0005, 0.8333, 0.0575], ["Ga", 0.9998, 0.3328, 0.0573], ["N", 0.0, 0.5, 0.0715], ["N", 0.1667, 0.8333, 0.0715], ["N", 0.0, 0.0, 0.0715], ["N", 0.1667, 0.3333, 0.0715], ["N", 0.3333, 0.6667, 0.0715], ["N", 0.3333, 0.1667, 0.0715], ["N", 0.5, 0.5, 0.0715], ["N", 0.6667, 0.8333, 0.0715], ["N", 0.5, 0.0, 0.0715], ["N", 0.6667, 0.3333, 0.0715], ["N", 0.8333, 0.6667, 0.0715], ["N", 0.8333, 0.1667, 0.0715], ["Ga", 0.0, 0.5, 0.1148], ["Ga", 0.1667, 0.8333, 0.1148], ["Ga", 0.0, 0.0, 0.1148], ["Ga", 0.1667, 0.3333, 0.1148], ["Ga", 0.3333, 0.6667, 0.1148], ["Ga", 0.3333, 0.1667, 0.1148], ["Ga", 0.5, 0.5, 0.1148], ["Ga", 0.6667, 0.8333, 0.1148], ["Ga", 0.5, 0.0, 0.1148], ["Ga", 0.6667, 0.3333, 0.1148], ["Ga", 0.8333, 0.6667, 0.1148], ["Ga", 0.8333, 0.1667, 0.1148], ["N", 0.1667, 0.6667, 0.1289], ["N", 0.3333, 1.0, 0.1289], ["N", 0.1667, 0.1667, 0.1289], ["N", 0.3333, 0.5, 0.1289], ["N", 0.5, 0.8333, 0.1289], ["N", 0.5, 0.3333, 0.1289], ["N", 0.6667, 0.6667, 0.1289], ["N", 0.8333, 1.0, 0.1289], ["N", 0.6667, 0.1667, 0.1289], ["N", 0.8333, 0.5, 0.1289], ["N", 0.0, 0.8333, 0.1289], ["N", 1.0, 0.3333, 0.1289], ["Ga", 0.1667, 0.6667, 0.1722], ["Ga", 0.3333, 1.0, 0.1722], ["Ga", 0.1667, 0.1667, 0.1722], ["Ga", 0.3333, 0.5, 0.1722], ["Ga", 0.5, 0.8333, 0.1722], ["Ga", 0.5, 0.3333, 0.1722], ["Ga", 0.6667, 0.6667, 0.1722], ["Ga", 0.8333, 1.0, 0.1722], ["Ga", 0.6667, 0.1667, 0.1722], ["Ga", 0.8333, 0.5, 0.1722], ["Ga", 0.0, 0.8333, 0.1722], ["Ga", 1.0, 0.3333, 0.1722], ["N", 0.0, 0.5, 0.1863], ["N", 0.1667, 0.8333, 0.1863], ["N", 0.0, 0.0, 0.1863], ["N", 0.1667, 0.3333, 0.1863], ["N", 0.3333, 0.6667, 0.1863], ["N", 0.3333, 0.1667, 0.1863], ["N", 0.5, 0.5, 0.1863], ["N", 0.6667, 0.8333, 0.1863], ["N", 0.5, 0.0, 0.1863], ["N", 0.6667, 0.3333, 0.1863], ["N", 0.8333, 0.6667, 0.1863], ["N", 0.8333, 0.1667, 0.1863], ["Ga", 0.0, 0.5, 0.2296], ["Ga", 0.1667, 0.8333, 0.2296], ["Ga", 0.0, 0.0, 0.2296], ["Ga", 0.1667, 0.3333, 0.2296], ["Ga", 0.3333, 0.6667, 0.2296], ["Ga", 0.3333, 0.1667, 0.2296], ["Ga", 0.5, 0.5, 0.2296], ["Ga", 0.6667, 0.8333, 0.2296], ["Ga", 0.5, 0.0, 0.2296], ["Ga", 0.6667, 0.3333, 0.2296], ["Ga", 0.8333, 0.6667, 0.2296], ["Ga", 0.8333, 0.1667, 0.2296], ["N", 0.1667, 0.6667, 0.2437], ["N", 0.3333, 1.0, 0.2437], ["N", 0.1667, 0.1667, 0.2437], ["N", 0.3333, 0.5, 0.2437], ["N", 0.5, 0.8333, 0.2437], ["N", 0.5, 0.3333, 0.2437], ["N", 0.6667, 0.6667, 0.2437], ["N", 0.8333, 1.0, 0.2437], ["N", 0.6667, 0.1667, 0.2437], ["N", 0.8333, 0.5, 0.2437], ["N", 0.0, 0.8333, 0.2437], ["N", 1.0, 0.3333, 0.2437], ["H", 0.3333, 1.0, 0.2662], ["H", 0.1667, 0.1667, 0.2662], ["H", 0.3333, 0.5, 0.2662], ["H", 0.5, 0.8333, 0.2662], ["H", 0.6667, 0.6667, 0.2662], ["H", 0.6667, 0.1667, 0.2662], ["H", 0.8333, 0.5, 0.2662], ["H", 0.0, 0.8333, 0.2662], ["H", 1.0, 0.3333, 0.2662], ["Y", 0.0113, 0.1658, 0.9374], ["Y", 0.2047, 0.3543, 0.7549], ["O", 0.5183, 0.5082, 0.6603], ["O", 0.1681, 0.3369, 0.6628], ["Y", 0.1399, 0.2953, 0.8699], ["O", 0.7017, 0.5349, 0.7099], ["O", 0.1712, 0.6845, 0.7722], ["O", 0.04, 0.3947, 0.7724], ["Y", 0.668, 0.0021, 0.9281], ["Y", 0.2546, 0.1147, 0.7341], ["Y", 0.6253, 0.5297, 0.8757], ["O", 0.7267, 0.294, 0.7237], ["Y", 0.8495, 0.4643, 0.6904], ["Ti", 0.8391, 0.3211, 0.7572], ["Y", 0.859, 0.9786, 0.7509], ["O", 0.5339, 0.6148, 0.8439], ["O", 0.3735, 0.3646, 0.7268], ["O", 0.6754, 0.2049, 0.8383], ["Y", 0.3433, 0.4944, 0.6875], ["O", 0.4706, 0.916, 0.8418], ["O", 0.993, 0.4681, 0.66], ["O", 0.6525, 0.8204, 0.9579], ["O", 0.2507, 0.2256, 0.785], ["O", 0.4927, 0.3621, 0.9098], ["Y", 0.5862, 0.0683, 0.7427], ["O", 0.6853, 0.3475, 0.9605], ["O", 0.9759, 0.9045, 0.7939], ["O", 0.8397, 0.503, 0.903], ["O", 0.1537, 0.8242, 0.6582], ["O", 0.201, 0.2255, 0.9093], ["O", 0.2463, 0.4756, 0.8424], ["O", 0.2887, 0.0278, 0.8275], ["Y", 0.4684, 0.7224, 0.7528], ["O", 0.8352, 0.6544, 0.6621], ["O", 0.9601, 0.8209, 0.8865], ["O", 0.4643, 0.164, 0.7179], ["O", 0.7868, 0.1144, 0.6591], ["O", 0.7426, 0.8942, 0.8341], ["O", 0.6509, 0.1627, 0.9014], ["Y", 0.3789, 0.7038, 0.8649], ["O", 0.5549, 0.6824, 0.7073], ["Y", 0.4086, 0.431, 0.8159], ["Ti", 0.091, 0.5447, 0.7419], ["Y", 0.1136, 0.5174, 0.813], ["O", 0.9735, 0.372, 0.7208], ["O", 0.0192, 0.3346, 0.9043], ["O", 0.4527, 0.8712, 0.7183], ["Y", 0.7166, 0.4019, 0.8159], ["O", 0.4874, 0.8063, 0.9084], ["O", 0.4795, 0.5174, 0.959], ["Y", 0.3057, 0.8494, 0.9288], ["Y", 0.9149, 0.9746, 0.8623], ["O", 0.7975, 0.6122, 0.8413], ["O", 0.2539, 0.5648, 0.7252], ["Y", 0.5899, 0.393, 0.7448], ["O", 0.352, 0.1713, 0.6603], ["O", 0.502, 0.919, 0.7795], ["O", 0.6506, 0.6778, 0.9108], ["Y", 0.003, 0.8617, 0.6828], ["Y", 0.837, 0.293, 0.8751], ["Ti", 0.5074, 0.6697, 0.9331], ["Y", 0.6754, 0.0289, 0.8157], ["O", 0.1211, 0.1216, 0.8402], ["O", 0.5216, 0.3422, 0.8446], ["O", 0.2218, 0.9726, 0.7721], ["O", 0.4972, 0.0092, 0.9575], ["O", 0.0698, 0.1508, 0.7294], ["O", 0.3573, 0.6847, 0.663], ["Y", 0.8669, 0.8187, 0.9291], ["O", 0.0422, 0.6438, 0.7163], ["O", 0.9027, 0.8333, 0.7264], ["O", 0.9873, 0.9851, 0.9609], ["O", 0.7041, 0.8023, 0.6586], ["O", 0.3628, 0.0295, 0.9017], ["O", 0.1768, 0.9152, 0.7143], ["Y", 0.9672, 0.1958, 0.6874], ["O", 0.8295, 0.6434, 0.9601], ["O", 0.6017, 0.4962, 0.7885], ["O", 0.4838, 0.0067, 0.6621], ["O", 0.3516, 0.5174, 0.91], ["Ti", 0.6632, 0.637, 0.6831], ["O", 0.9852, 0.4956, 0.96], ["Y", 0.4646, 0.1109, 0.8599], ["O", 0.34, 0.679, 0.9578], ["Ti", 0.4942, 0.1702, 0.6772], ["O", 0.3528, 0.22, 0.9593], ["O", 0.6749, 0.8059, 0.7711], ["O", 0.1806, 0.3535, 0.9597], ["Ti", 0.3498, 0.3528, 0.9322], ["O", 0.9215, 0.1783, 0.8538], ["Y", 0.2563, 0.7779, 0.6923], ["Y", 0.0077, 0.6655, 0.8677], ["O", 0.005, 0.0332, 0.6613], ["O", 0.752, 0.0273, 0.7166], ["Y", 0.0328, 0.7841, 0.7541], ["O", 0.6437, 0.2606, 0.7756], ["O", 0.653, 0.3152, 0.6609], ["O", 0.8527, 0.9989, 0.9077], ["O", 0.9316, 0.4624, 0.8406], ["Ti", 0.8345, 0.4958, 0.9434], ["Y", 0.7236, 0.72, 0.8097], ["Y", 0.1595, 0.5144, 0.931], ["O", 0.343, 0.5376, 0.7828], ["Ti", 0.161, 0.0545, 0.8063], ["O", 0.1496, 0.8205, 0.9585], ["Y", 0.5075, 0.1912, 0.9318], ["Y", 0.61, 0.9062, 0.682], ["O", 0.8837, 0.5049, 0.7669], ["Y", 0.3132, 0.8718, 0.8034], ["O", 0.8265, 0.1502, 0.9595], ["O", 0.1938, 0.7109, 0.8367], ["O", 0.1873, 0.6711, 0.8969], ["O", 0.7951, 0.1397, 0.772]]}, "definitions": "The barrier for holes is the channel's valence edge less the insulator's, and that for electrons is the insulator's conduction edge less the channel's. By our own rule, the glass's valence edge passes over one filled level for every 20 anions, which in oxides usually puts it 0.2 to 0.7 eV under the highest, and with nitrogen can put it further. Its conduction edge passes over up to as many empty levels that are spread over fewer than ten atoms.", "run_times": ["r²SCAN and HSE06 on the channel's crystal (4 atoms): 11 s on 16 vCPUs (Intel Xeon).", "melt, quench and vibrations of the glass with PET-MAD, 6 runs (104 atoms): 2,164 to 2,673 s each on 4 vCPUs (AMD EPYC).", "r²SCAN relaxation of the glass in the DFT code, 6 runs (104 atoms): 203 to 1,506 s each on 16 vCPUs (AMD EPYC, Intel Xeon).", "levels of the glass in the DFT code, once with HSE06 and twice with dielectric-dependent PBE0, 6 runs (104 atoms): 273 to 730 s each on 16 vCPUs (AMD EPYC, Intel Xeon).", "melt and quench of the insulator on the channel with PET-MAD, 10 runs (281 atoms): 1,304 to 1,877 s each on 16 vCPUs (AMD EPYC).", "r²SCAN relaxation of the stack in the DFT code, 10 runs (371 atoms): 334 to 1,432 s each on 16 vCPUs (AMD EPYC, Intel Xeon)."]}